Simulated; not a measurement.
{"film": "Rh", "face": "Rh(111)", "precursor": "Rh(acac)(cod)", "co_reactants": ["N2O"], "abbreviations": {"Hacac": "acetylacetone (enol), C5H8O2", "acac": "acetylacetonate, C5H7O2", "cod": "1,5-cyclooctadiene, C8H12"}, "about": "A calculated cycle of thermal atomic layer deposition (ALD), in growth on one face of the film itself, so it says nothing of nucleation on another material. Its values are calculated, and use a measurement only where they say so. The precursor and the process may never have been tried, and volatility wasn't calculated. * marks an adsorbed species, (g) a gas and (s) a solid. Formulas show which atoms are joined, and no multiple bonds.", "caveat": "In rev-vdW-DF2's tests of this slab with Cl, CO and an adatom, a finer k-mesh than the energies' moved an energy of adsorption by up to 0.01 eV (0.6%), a wider cell (where the site was the same) by 0.04 eV (2.1%), and more held layers by 0.06 eV (3.0%), where the percentages are of those energies' mean size. The clean slab has no moment in rev-vdW-DF2, but r²SCAN+rVV10 has a magnetic state that is 3 meV an atom lower, which isn't used.", "series": ["Thermal ALD on Rh(111) with N2O, in which the metal's precursor changes", "Thermal ALD on Rh(111) from Rh(acac)(cod), in which the co-reactant changes", "Thermal ALD from Rh(acac)(cod) and N2O, in which the film or its face changes"], "conditions": "Rh(acac)(cod) at 10 Pa for 2 s, then N2O at 100 Pa for 10 s, each followed by 5 s in vacuum.", "method": {"slab": "The slab was cut from the crystal at rev-vdW-DF2's lattice (a = 3.811 Å), and is 6.6 Å thick, with its lowest 50% of atoms held.", "dft": "Plane-wave PAW DFT in our DFT code. Each adsorbed fragment and each step was calculated alone on a slab about 11 to 14 Å wide. Learned potentials proposed poses and paths, and rev-vdW-DF2 gave the structures and the adsorbates' harmonic vibrations. r²SCAN+rVV10, optB88-vdW and RPBE are single points on those. optB88-vdW is close kin to rev-vdW-DF2, so their agreement shows little. RPBE has no dispersion, and can leave a molecule unbound on those structures, which acts as a false barrier to its landing, so its kinetics means little for bulky precursors.", "network": "The steps were listed by rule: the loss of each ligand, the scissions of small fragments, chosen transfers of H and of ligands, and the ways to volatile products. A step outside that list may be faster. A metal complex or silane that any of our cycles doses is taken only in the pose in which it lands, even where a step makes it on the face. Some have a form that is lower by 0.2 to about 2 eV, so such a step can be far too slow. A larger ligand breaks down only by the one or two routes that a rough search with the learned potential PET-MAD found easiest, and takes H in one order. That choice matters: for one Ru precursor, adding other cycles' carbon fragments cut the growth 7 to 600 times, and the precursor's own deposition thousands of times.", "rates": "Harmonic transition-state theory, on the adsorbates' own modes less a saddle's lowest, with those under 50 cm⁻¹ raised to that, and ideal gases with their full entropy. There's no tunnelling, and equivalent paths count once. Diffusion and a molecule's landing in its adsorbed state are assumed to have no barrier. An atom joins or leaves a solid, with no barrier, as a bare adatom. On a flat face a lone one usually lies well above the solid, so the last ligand may leave more easily at a real step or island. A metal atom can also do so with one of the face's O, as at a kink, and in a further run with one halogen. Either can give etching, which may or may not be real. Where DFT's layers of a compound film's own elements, or of Al or Zn, gather into islands, atoms also pass straight between those and the solids, which can speed etching as well as growth, though a step's values are a lone adatom's. Other atoms first have to leave theirs.", "simulation": "Our own mean-field rate equations, with 15 sites a nm² and nothing fitted to measurements, ran from the clean face for up to 100 cycles. Residues can go on building up for thousands, so even a growth that isn't marked as still changing may later fall, or stop. By-products never return, one with a metal, Si or B but no C or H leaves no faster than its vapour pressure in that functional allows (where it isn't also a reactant, and the calculated solids and 100 Pa of O2 can make it up; RPBE's is often many powers of ten above the others', and can give false etching), and the face keeps its structure. In a cycle, residues stay on top and block the face, and a solid that their chemical potentials favour is only noted. The precursor was also run by itself, on the steps that all its cycles on this face share, and once more with its metal's carbides, nitrides, oxides and phosphides free to grow and one atomic layer of the film within reach. Any carbon of its own can also become graphite, with no barrier, in a third such run, and in no other. In those three its own O, and its N except on a nitride, are crowded as its other fragments are. No other solid has a surface of its own, so the model can miss the growth of an oxide that ends a real window. The cycles ended sooner only where they repeated exactly, or were very slow to integrate. Any others are marked as still changing if their deposit varied by over 5% plus 0.005 atoms a nm² in the last 30, unless they swing. A swing's mean can depend on the time steps. Bare foreign adatoms that are under 1e-20 a site name no solid, unless the face also holds islands of them, or bare carbon chains.", "crowding": "A fragment's binding weakens as in DFT's layers of it, or of one with the same two or more atoms other than H, and steeply beyond the densest, which a small cell can make too sharp for a large ligand. Any other, and NH3, is raised by the layer's spreading pressure times its van der Waals footprint, and if it's volatile by at most its binding. Any attraction in DFT's layers is left out, unless single atoms gather into islands. A gas with a calculated vapour pressure counts as volatile above 1e-4 Pa, a sharp switch that can itself start or stop the growth. Only this cycle's own layers lend their curves, so another cycle on this face may crowd the same fragment differently. A molecule that may lie on top of the layer takes almost no room, so one that evaporates slowly can pile up past a layer. A metal complex's saddle is raised as its reactants are, and any other by the mean of its two sides. There are no hydrogen bonds between unlike species, so NH3 and H2O are hindered too much. In 5678 of our rev-vdW-DF2 calculations of a fragment or a saddle in a layer of another, made after this rule was chosen, the mean rise was 0.52 eV, and 0.80 eV by this rule, whose mean error was 0.50 eV (77% of the rises' mean size). 40% of those layers were of O, CO, Cl or F, and 75% on pure metals. A full layer can jam, since a step's products need their whole size in it, which can give a false lack of growth. Growth can be very sensitive to those sizes: making one residue 7% smaller cut one cycle's a hundredfold, and giving fragments that differ only in H their own sizes, in place of one, moved some onsets by over 200 K, in several functionals alike. The model also assumes that H crowds only H, that bare metal atoms crowd only each other, that a co-reactant's own O, N, halogen, Si, B, Al or Zn species crowd only each other (but for O beside a halide or oxide precursor), and that all the rest crowd each other. In DFT's layers those groups do crowd each other. The assumption stands in for a real layer's defects and for reactions on top of it, so the groups' amounts can add up to more than a real face holds. One further run has a single group. Where a layer was calculated in two cells, and its lone fragment binds more strongly in the wider one than in the narrower, that gain counts as part of the crowding here, also for the fragments that take its curve, and so isn't in the printed steps."}, "checks_against_measurements": ["This model missed our pass mark against published processes (70% of each outcome right, and temperatures within 50 K, better than guessing their median and 75% in order). So did an earlier version, whose cases guided its changes. It ran at its own doses, on flat faces, and is fitted to no case, but wasn't built blind to any. Growth counted, self-limited or not, at any temperature that the paper tried, unless one foreign solid stayed favoured. The figures are rev-vdW-DF2's. Its new cases are too few for a pass. Of 6 processes that grew the metal, it grew it in 3, but all of those are just old cases with one more dose. In 6 that grew an oxide or a nitride, it grew no metal, but nothing else either. For 7 precursors, its temperatures of decomposition were a mean 219 K from the published ones (42% of the absolute temperature; +162 K with its sign), or 120 K (23%; +40 K) if their carbon can become graphite, against 85 K for guessing their median. Many of the published ones are only upper bounds, and one is disputed. On the old cases, which are no test of the changes, it grew the metal in 19 of the 24 that did (RPBE in 4, and rev-vdW-DF2 in 2 if every adsorbate crowds every other), and wrongly in 3 of the 11 that didn't. It was off by 78 K (16%; +58 K) in 18 lowest reported temperatures of growth, against 47 K for guessing, and by 267 K (50%; +255 K) in 8 of decomposition, or 126 K (24%; +37 K) with graphite, against 86 K. Temperatures outside 50 to 650 °C count as those ends, and without graphite 9 of the 15 precursors didn't decompose below 650 °C. Most of the processes that grew the metal burn the ligands of Ru, Rh or Ir, and none confirms the model's growth from a chloride, or of a silicide or an aluminide.", "Against the tabulated enthalpies of 26 whole reactions of 12 precursors (halides, carbonyls and RuO₄), for each molecule of precursor, the mean absolute error was 1.57 eV (47% of the mean size) in rev-vdW-DF2, 1.59 (47%) in r²SCAN+rVV10, 1.94 (57%) in optB88-vdW and 1.76 (52%) in RPBE. Every one was too far uphill in every method, so the methods' spread doesn't show this error. VASP repeated three of them in all but RPBE, and was a further 0.05 to 0.36 eV uphill (2% to 13% of the error). In rev-vdW-DF2, 93 differences between them of over 0.3 eV (5.1 on average) were 15% off, and 95% had the right sign. So rev-vdW-DF2 missed our pass mark (0.5 eV and 15%). For 3 that burn two precursors' ligands, the mean absolute error was 5.53 eV (8.9% of the mean size) in rev-vdW-DF2, 4.46 (7.1%) in r²SCAN+rVV10, 5.67 (9.1%) in optB88-vdW and 4.88 (7.8%) in RPBE. So rev-vdW-DF2 missed our pass mark (the same).", "Against 15 barriers of small molecules on Ru, Rh, Ir and NiAl, derived from measurements (three are those of functionals that match molecular beams, one of them RPBE), the mean absolute error was 0.41 eV (46% of the mean size) in rev-vdW-DF2, 0.50 (55%) in r²SCAN+rVV10, 0.35 (39%) in optB88-vdW and 0.16 (18%) in RPBE. On average rev-vdW-DF2 put the 7 from the gas 0.56 eV (77%) too low, the 5 splittings on the surface 0.29 eV (31%) too low and the 3 recombinations 0.28 eV (22%) too high. In rev-vdW-DF2, 29 differences between them of over 0.2 eV (0.87 on average) were 58% off, and 86% had the right sign. So rev-vdW-DF2 missed our pass mark (0.2 eV and 25%, with differences under 50% off and 85% right in sign). RPBE met it. Trends between faces are barely tested. No measured case had a halogen, a precursor or a large ligand, or was on Mo or a silicide.", "Against 9 binding energies of H, O and small molecules on Ru, Rh and Ir, derived from measurements, the mean absolute error was 0.33 eV (29% of the mean size) in rev-vdW-DF2, 0.49 (43%) in r²SCAN+rVV10, 0.33 (29%) in optB88-vdW and 0.29 (25%) in RPBE. In rev-vdW-DF2, all of them were too strong. RPBE's error is mostly that of NH₃ and two alkanes, which it binds too weakly or not at all. In rev-vdW-DF2, 7 differences between them of over 0.2 eV (0.61 on average) were 25% off, and 100% had the right sign. So rev-vdW-DF2 missed our pass mark (0.2 eV and 25%, with differences under 50% off and 85% right in sign). Trends between faces are barely tested. No measured case had a halogen, a precursor or a large ligand, or was on Mo or a compound."], "this_network": {"fragments": 118, "steps": {"with a saddle": 202, "with an estimated top": 7, "left out for want of a value": 1}, "layers": 18, "left_out": ["CH2* + O* → CH* + OH*"]}, "how_steps_are_given": "Each functional's list is the reaction energy and the barrier (electronic, in eV), and log10 of the rate constant per second at 200, 300 and 400 °C. All are for the bare face, and count from reactants that lie apart, so crowding changes them. A rate is the constant times each reactant's coverage, and a landing's is for one site at its dose's pressure. The bonds and the prefactor are rev-vdW-DF2's, and the prefactor goes with the electronic barrier at 300 °C. The lists of fastest steps rank only scissions, chosen transfers and desorption, and not additions or most other reverse steps, which may be faster.", "cycle": {"simulation": "rev-vdW-DF2's at 350 °C", "outcome": "self-limited growth", "its last cycle's balance for each Rh atom, to two figures, without traces but with side reactions, which an endless supply of gas can make huge": "Rh(acac)(cod)(g) + 26 N2O(g) → Rh(s) + 12 CO2(g) + 0.25 HCN(g) + 1.2 CO(g) + 6.1 H2(g) + 26 N2(g) + 0.31 NO(g) + 3.2 H2O(g)", "route": "One closed route along that cycle's net flows, for one unit of Rh. Others run beside it, so its net reaction needn't be the balance.", "net": {"reaction": "Rh(acac)(cod)(g) + 53/2 N2O(g) → Rh(s) + 13 CO2(g) + 7 H2(g) + 53/2 N2(g) + 5/2 H2O(g)", "electronic energy, and free energy at 200, 300 and 400 °C with each gas at 1 bar, in eV": {"rev-vdW-DF2": [-59.36, -76.61, -79.68, -82.8], "r²SCAN+rVV10": [-61.72, -78.97, -82.03, -85.16], "optB88-vdW": [-61.8, -79.05, -82.11, -85.24], "RPBE": [-62.44, -79.69, -82.75, -85.88]}, "agreement": "The functionals agree on the sign at 300 °C, where they differ by up to 3.07 eV, or 4% of its mean size.", "by_other_methods": {"about": "Enthalpy at 298 K, partly from measurement. The gases and the solid's free atoms are in each method, in Gaussians, with rev-vdW-DF2's vibrations. The atoms condense by their elements' measured enthalpies of sublimation (CRC Handbook, 2000), and a compound forms from its elements in rev-vdW-DF2. It has no spin–orbit coupling, whose lowering of a heavy atom would put deposition further downhill. No rate or simulation uses it. Against the tabulated enthalpies of 12 reductions of gaseous halides and oxides by H₂, the mean absolute error was 0.46 eV (20% of the mean size) in ωB97M-V, 0.55 (23%) in ωB97M(2) and 0.35 (15%) in CCSD(T). So ωB97M-V missed our pass mark (0.5 eV and 15%). On the 26 reactions by which the slabs' methods were checked, the mean absolute error was 0.72 eV (21% of the mean size) in ωB97M-V, 0.85 (25%) in ωB97M(2) and 0.32 (9.4%) in CCSD(T). On the 3 that burn ligands, the mean absolute error was 1.68 eV (2.7% of the mean size) in ωB97M-V, 1.68 (2.7%) in ωB97M(2) and 0.32 (2.1%) in CCSD(T) (on the 1 that gave a value). No scored case had Rh or Ir.", "enthalpy_at_25_°C_eV": {"CCSD(T)": -79.88, "ωB97M-V": -79.85, "ωB97M(2)": -78.66}}}, "doses": [{"dose": "Rh(acac)(cod)", "sum": "Rh(acac)(cod)(g) + 6 O* → Rh(s) + CCHCHCHC* + CCHCHC* + 4 CO2(g) + 7 H2(g)", "steps": [{"step": "Rh(acac)(cod)(g) → Rh(acac)(cod)*", "rev-vdW-DF2": [-2.69, 0.0, 3.7, 3.6, 3.6], "r²SCAN+rVV10": [-3.38, 0.0, 3.7, 3.6, 3.6], "optB88-vdW": [-2.74, 0.0, 3.7, 3.6, 3.6], "RPBE": [0.5, 0.5, -8.7, -7.8, -7.1]}, {"step": "Rh(acac)(cod)* → Rh(cod)* + acac*", "rev-vdW-DF2": [0.01, 0.35, 10.0, 10.7, 11.2], "r²SCAN+rVV10": [0.12, 0.48, 8.7, 9.6, 10.3], "optB88-vdW": [0.04, 0.36, 9.9, 10.6, 11.1], "RPBE": [-0.37, 0.08, 12.9, 13.1, 13.1], "bonds_at_the_saddle": "Rh–O 3.06 Å", "log10_prefactor": 13.8}, {"step": "Rh(cod)* → Rh(cyclo[CH2CH2CHCHCH2CHCHCH])* + H*", "rev-vdW-DF2": [0.12, 0.98, 3.3, 4.9, 6.0], "r²SCAN+rVV10": [0.09, 0.9, 4.1, 5.5, 6.6], "optB88-vdW": [0.18, 1.06, 2.4, 4.2, 5.4], "RPBE": [0.2, 1.36, -0.8, 1.5, 3.2], "bonds_at_the_saddle": "C–H 1.18 Å", "log10_prefactor": 13.5}, {"step": "Rh(cyclo[CH2CH2CHCHCH2CHCHCH])* → Rh* + cyclo[CH2CH2CHCHCH2CHCHCH]*", "note": "Its top is the highest of several saddles.", "rev-vdW-DF2": [0.19, 1.14, 1.4, 3.3, 4.5], "r²SCAN+rVV10": [-0.02, 1.01, 2.8, 4.4, 5.5], "optB88-vdW": [0.3, 1.21, 0.6, 2.6, 4.0], "RPBE": [1.02, 1.96, -7.3, -4.0, -1.6], "bonds_at_the_saddle": "Rh–C 2.02 Å", "log10_prefactor": 13.3}, {"step": "cyclo[CH2CH2CHCHCH2CHCHCH]* → cyclo[CH2CHCHCHCH2CHCHCH]* + H*", "rev-vdW-DF2": [-0.43, 0.4, 9.9, 10.5, 10.9], "r²SCAN+rVV10": [-0.5, 0.38, 10.1, 10.6, 11.0], "optB88-vdW": [-0.34, 0.5, 8.9, 9.6, 10.2], "RPBE": [-0.25, 0.55, 8.4, 9.2, 9.8], "bonds_at_the_saddle": "C–H 1.48 Å", "log10_prefactor": 14.0}, {"step": "cyclo[CH2CHCHCHCH2CHCHCH]* → cyclo[CCHCH2CHCHCHCH2CH]* + H*", "rev-vdW-DF2": [0.06, 0.55, 8.6, 9.4, 10.0], "r²SCAN+rVV10": [0.03, 0.55, 8.5, 9.3, 9.9], "optB88-vdW": [0.13, 0.62, 7.8, 8.7, 9.4], "RPBE": [0.11, 0.61, 7.9, 8.8, 9.5], "bonds_at_the_saddle": "C–H 1.62 Å", "log10_prefactor": 14.2}, {"step": "cyclo[CCHCH2CHCHCHCH2CH]* → cyclo[CCCH2CHCHCHCH2CH]* + H*", "rev-vdW-DF2": [-0.12, 0.45, 9.4, 10.1, 10.5], "r²SCAN+rVV10": [-0.14, 0.46, 9.3, 10.0, 10.4], "optB88-vdW": [-0.06, 0.51, 8.8, 9.5, 10.1], "RPBE": [-0.08, 0.5, 8.9, 9.6, 10.1], "bonds_at_the_saddle": "C–H 1.57 Å", "log10_prefactor": 14.0}, {"step": "cyclo[CCCH2CHCHCHCH2CH]* → cyclo[CCCH2CHCHCCH2CH]* + H*", "rev-vdW-DF2": [-0.08, 0.58, 8.2, 9.0, 9.6], "r²SCAN+rVV10": [-0.11, 0.59, 8.0, 8.9, 9.5], "optB88-vdW": [0.08, 0.73, 6.6, 7.7, 8.5], "RPBE": [0.13, 0.79, 6.0, 7.2, 8.1], "bonds_at_the_saddle": "C–H 1.52 Å", "log10_prefactor": 14.1}, {"step": "cyclo[CCCH2CHCHCCH2CH]* → cyclo[CCCH2CHCHCCHCH]* + H*", "rev-vdW-DF2": [-0.29, 0.53, 9.0, 9.7, 10.3], "r²SCAN+rVV10": [-0.36, 0.49, 9.4, 10.1, 10.6], "optB88-vdW": [-0.18, 0.66, 7.6, 8.6, 9.3], "RPBE": [-0.19, 0.64, 7.9, 8.8, 9.5], "bonds_at_the_saddle": "C–H 1.49 Å", "log10_prefactor": 14.4}, {"step": "cyclo[CCCH2CHCHCCHCH]* → cyclo[CCCHCHCCHCHCH]* + H*", "rev-vdW-DF2": [-0.32, 0.69, 7.0, 8.1, 8.8], "r²SCAN+rVV10": [-0.42, 0.64, 7.4, 8.4, 9.2], "optB88-vdW": [-0.28, 0.76, 6.1, 7.4, 8.3], "RPBE": [-0.28, 0.75, 6.2, 7.5, 8.3], "bonds_at_the_saddle": "C–H 1.48 Å", "log10_prefactor": 14.1}, {"step": "cyclo[CCCHCHCCHCHCH]* → CCHCHCHCCHCHC*", "rev-vdW-DF2": [-0.56, 0.98, 3.1, 4.8, 6.1], "r²SCAN+rVV10": [-0.74, 0.96, 3.2, 4.9, 6.2], "optB88-vdW": [-0.52, 1.02, 2.5, 4.4, 5.7], "RPBE": [-0.53, 1.0, 2.8, 4.6, 5.9], "bonds_at_the_saddle": "C–C 1.95 Å", "log10_prefactor": 13.4}, {"step": "acac* → CH3C(O)CHC(CH2)O* + H*", "rev-vdW-DF2": [-0.29, 0.39, 10.5, 11.1, 11.4], "r²SCAN+rVV10": [-0.41, 0.32, 11.2, 11.6, 11.9], "optB88-vdW": [-0.25, 0.46, 9.8, 10.4, 10.9], "RPBE": [-0.26, 0.43, 10.1, 10.7, 11.2], "bonds_at_the_saddle": "C–H 1.42 Å", "log10_prefactor": 14.5}, {"step": "CH3C(O)CHC(CH2)O* → CH2C(O)CHC(CH2)O* + H*", "rev-vdW-DF2": [-0.4, 0.26, 10.7, 10.9, 11.1], "r²SCAN+rVV10": [-0.52, 0.2, 11.3, 11.4, 11.6], "optB88-vdW": [-0.29, 0.39, 9.3, 9.8, 10.2], "RPBE": [-0.12, 0.52, 7.9, 8.7, 9.2], "bonds_at_the_saddle": "C–H 1.44 Å", "log10_prefactor": 13.2}, {"step": "CH2C(O)CHC(CH2)O* → CH2C(O)CHC(CH)O* + H*", "rev-vdW-DF2": [0.54, 1.13, 3.2, 5.1, 6.4], "r²SCAN+rVV10": [0.63, 1.24, 2.0, 4.1, 5.5], "optB88-vdW": [0.62, 1.2, 2.4, 4.4, 5.8], "RPBE": [0.38, 0.99, 4.7, 6.3, 7.4], "bonds_at_the_saddle": "C–H 1.58 Å", "log10_prefactor": 15.0}, {"step": "CH2C(O)CHC(CH)O* → CH2C(O)CHCO* + CH*", "rev-vdW-DF2": [-0.68, 0.52, 7.8, 8.7, 9.4], "r²SCAN+rVV10": [-0.86, 0.52, 7.8, 8.7, 9.4], "optB88-vdW": [-0.59, 0.6, 7.0, 8.1, 8.8], "RPBE": [-0.45, 0.65, 6.4, 7.6, 8.4], "bonds_at_the_saddle": "C–C 1.82 Å", "log10_prefactor": 13.3}, {"step": "CCHCHCHCCHCHC* → CCHCHCHC* + CHCHC*", "rev-vdW-DF2": [0.22, 1.32, 0.3, 2.7, 4.4], "r²SCAN+rVV10": [0.16, 1.37, -0.3, 2.2, 4.0], "optB88-vdW": [0.2, 1.28, 0.7, 3.0, 4.7], "RPBE": [0.06, 1.23, 1.3, 3.5, 5.1], "bonds_at_the_saddle": "C–C 2.01 Å", "log10_prefactor": 14.3}, {"step": "CH2C(O)CHCO* → CH2C(CH)O* + CO*", "rev-vdW-DF2": [-0.26, 0.82, 5.4, 6.9, 7.9], "r²SCAN+rVV10": [-0.28, 0.91, 4.4, 6.1, 7.3], "optB88-vdW": [-0.23, 0.81, 5.5, 7.0, 8.0], "RPBE": [-0.44, 0.6, 7.7, 8.8, 9.6], "bonds_at_the_saddle": "C–C 1.83 Å", "log10_prefactor": 14.1}, {"step": "CH2C(CH)O* → CH2C(C)O* + H*", "rev-vdW-DF2": [-0.1, 0.45, 10.3, 10.9, 11.4], "r²SCAN+rVV10": [-0.17, 0.56, 9.1, 10.0, 10.6], "optB88-vdW": [-0.02, 0.47, 10.1, 10.8, 11.3], "RPBE": [-0.04, 0.23, 12.6, 12.9, 13.1], "bonds_at_the_saddle": "C–H 1.55 Å", "log10_prefactor": 14.9}, {"step": "CH2C(C)O* → CH2CO* + C*", "rev-vdW-DF2": [-0.29, 0.55, 8.4, 9.3, 10.0], "r²SCAN+rVV10": [-0.39, 0.65, 7.3, 8.5, 9.3], "optB88-vdW": [-0.27, 0.54, 8.5, 9.4, 10.1], "RPBE": [-0.27, 0.39, 10.1, 10.8, 11.2], "bonds_at_the_saddle": "C–C 1.99 Å", "log10_prefactor": 14.2}, {"step": "CH2CO* → CHCO* + H*", "rev-vdW-DF2": [-0.17, 0.5, 9.6, 10.3, 10.8], "r²SCAN+rVV10": [-0.14, 0.56, 8.9, 9.7, 10.3], "optB88-vdW": [-0.12, 0.55, 9.0, 9.8, 10.4], "RPBE": [-0.26, 0.4, 10.6, 11.2, 11.6], "bonds_at_the_saddle": "C–H 1.54 Å", "log10_prefactor": 14.7}, {"step": "CHCO* → CO* + CH*", "rev-vdW-DF2": [-1.19, 0.24, 11.0, 11.4, 11.7], "r²SCAN+rVV10": [-1.33, 0.2, 11.4, 11.8, 12.0], "optB88-vdW": [-1.13, 0.32, 10.1, 10.7, 11.0], "RPBE": [-1.11, 0.31, 10.2, 10.8, 11.1], "bonds_at_the_saddle": "C–C 1.59 Å", "log10_prefactor": 13.5}, {"step": "Rh* → Rh(s)", "reaction_energy_eV": {"rev-vdW-DF2": -1.55, "r²SCAN+rVV10": -1.62, "optB88-vdW": -1.47, "RPBE": -1.36}}, {"step": "CHCHC* + CH* → CHCHCHC*", "times": "2", "rev-vdW-DF2": [0.0, 0.92, 3.0, 4.7, 5.9], "r²SCAN+rVV10": [0.09, 1.05, 1.6, 3.6, 5.0], "optB88-vdW": [0.0, 0.94, 2.7, 4.5, 5.7], "RPBE": [0.01, 0.95, 2.7, 4.5, 5.7], "bonds_at_the_saddle": "C–C 1.94 Å", "log10_prefactor": 12.8}, {"step": "CHCHCHC* → CCHCHC* + H*", "times": "2", "rev-vdW-DF2": [-0.25, 0.33, 10.8, 11.2, 11.5], "r²SCAN+rVV10": [-0.31, 0.3, 11.0, 11.4, 11.7], "optB88-vdW": [-0.21, 0.38, 10.2, 10.7, 11.1], "RPBE": [-0.23, 0.36, 10.4, 10.9, 11.3], "bonds_at_the_saddle": "C–H 1.57 Å", "log10_prefactor": 14.1}, {"step": "2 H* → H2*, with no saddle by assumption", "times": "7", "note": "Many starts of H2* fell apart as they relaxed on the learned potential PET-MAD, so the simulation lets it split and rejoin with no saddle, beside any path that has one. DFT didn't test that.", "reaction_energy_eV": {"rev-vdW-DF2": 0.57, "r²SCAN+rVV10": 0.62, "optB88-vdW": 0.53, "RPBE": 0.53}}, {"step": "H2* → H2(g)", "times": "7", "rev-vdW-DF2": [0.47, 0.47, 9.4, 10.2, 10.7], "r²SCAN+rVV10": [0.65, 0.65, 7.4, 8.6, 9.3], "optB88-vdW": [0.39, 0.39, 10.3, 10.9, 11.3], "RPBE": [0.22, 0.22, 12.0, 12.3, 12.6], "log10_prefactor": 14.3}, {"step": "CCHCHC* + O* → CCHCHCO*", "times": "2", "rev-vdW-DF2": [0.0, 1.73, -4.7, -1.5, 0.8], "r²SCAN+rVV10": [0.07, 1.94, -6.9, -3.3, -0.8], "optB88-vdW": [-0.02, 1.65, -3.8, -0.8, 1.4], "RPBE": [-0.1, 1.61, -3.4, -0.4, 1.7], "bonds_at_the_saddle": "C–O 1.89 Å", "log10_prefactor": 13.8}, {"step": "CCHCHCO* → CHCHC* + CO*", "times": "2", "rev-vdW-DF2": [-0.43, 0.87, 4.9, 6.5, 7.6], "r²SCAN+rVV10": [-0.47, 0.92, 4.3, 6.0, 7.2], "optB88-vdW": [-0.42, 0.87, 4.9, 6.5, 7.6], "RPBE": [-0.56, 0.68, 6.9, 8.1, 9.0], "bonds_at_the_saddle": "C–C 1.80 Å", "log10_prefactor": 14.1}, {"step": "CHCHC* + C* → CCHCHC*", "rev-vdW-DF2": [-0.54, 0.99, 2.3, 4.2, 5.5], "r²SCAN+rVV10": [-0.39, 1.15, 0.7, 2.8, 4.3], "optB88-vdW": [-0.56, 1.0, 2.2, 4.1, 5.4], "RPBE": [-0.59, 0.99, 2.4, 4.2, 5.5], "bonds_at_the_saddle": "C–C 2.08 Å", "log10_prefactor": 12.9}, {"step": "CO* + O* → CO2*", "times": "4", "rev-vdW-DF2": [0.95, 1.43, -2.1, 0.6, 2.5], "r²SCAN+rVV10": [1.12, 1.54, -3.2, -0.3, 1.7], "optB88-vdW": [0.86, 1.39, -1.6, 1.0, 2.9], "RPBE": [0.38, 1.36, -1.2, 1.3, 3.1], "bonds_at_the_saddle": "O–C 1.78 Å", "log10_prefactor": 13.2}, {"step": "CO2* → CO2(g)", "times": "4", "rev-vdW-DF2": [0.17, 0.17, 12.3, 12.4, 12.5], "r²SCAN+rVV10": [0.27, 0.27, 11.3, 11.6, 11.8], "optB88-vdW": [0.23, 0.23, 11.7, 11.9, 12.1], "RPBE": [-0.11, 0.0, 13.0, 13.1, 13.1], "log10_prefactor": 14.0}]}, {"dose": "N2O", "sum": "CCHCHCHC* + CCHCHC* + 53/2 N2O(g) → 9 CO2(g) + 53/2 N2(g) + 5/2 H2O(g) + 6 O*", "steps": [{"step": "N2O(g) → N2O*", "times": "53/2", "rev-vdW-DF2": [-0.6, 0.0, 5.1, 5.0, 5.0], "r²SCAN+rVV10": [-0.79, 0.0, 5.1, 5.0, 5.0], "optB88-vdW": [-0.57, 0.0, 5.1, 5.0, 5.0], "RPBE": [0.22, 0.22, -0.8, -0.3, 0.1]}, {"step": "N2O* → N2* + O*", "times": "53/2", "rev-vdW-DF2": [-2.52, 0.21, 11.7, 12.1, 12.3], "r²SCAN+rVV10": [-2.7, 0.24, 11.3, 11.8, 12.1], "optB88-vdW": [-2.65, 0.1, 12.8, 13.0, 13.1], "RPBE": [-2.58, 0.17, 12.1, 12.4, 12.6], "bonds_at_the_saddle": "N–O 1.54 Å", "log10_prefactor": 13.9}, {"step": "N2* → N2(g)", "times": "53/2", "rev-vdW-DF2": [0.64, 0.64, 9.1, 10.1, 10.8], "r²SCAN+rVV10": [0.76, 0.76, 7.8, 9.0, 9.9], "optB88-vdW": [0.63, 0.63, 9.2, 10.2, 10.9], "RPBE": [0.21, 0.21, 13.0, 13.1, 13.1], "log10_prefactor": 15.7}, {"step": "CCHCHCHC* + O* → CCHCHCHCO*", "rev-vdW-DF2": [0.28, 1.66, -4.6, -1.5, 0.6], "r²SCAN+rVV10": [0.32, 1.81, -6.2, -2.8, -0.5], "optB88-vdW": [0.32, 1.68, -4.8, -1.7, 0.5], "RPBE": [0.29, 1.7, -5.0, -1.9, 0.4], "bonds_at_the_saddle": "C–O 1.89 Å", "log10_prefactor": 13.1}, {"step": "CCHCHCHCO* → CHCHCHC* + CO*", "rev-vdW-DF2": [-0.66, 0.7, 6.7, 8.0, 8.8], "r²SCAN+rVV10": [-0.68, 0.77, 6.0, 7.3, 8.3], "optB88-vdW": [-0.6, 0.71, 6.6, 7.9, 8.8], "RPBE": [-0.77, 0.53, 8.6, 9.5, 10.1], "bonds_at_the_saddle": "C–C 1.82 Å", "log10_prefactor": 14.1}, {"step": "CHCHCHC* → CCHCHC* + H*", "values": "as above"}, {"step": "CCHCHC* + O* → CCHCHCO*", "times": "2", "values": "as above"}, {"step": "CCHCHCO* → CHCHC* + CO*", "times": "2", "values": "as above"}, {"step": "CHCHC* → CCHC* + H*", "times": "2", "rev-vdW-DF2": [0.23, 0.75, 6.4, 7.6, 8.4], "r²SCAN+rVV10": [0.19, 0.75, 6.4, 7.6, 8.4], "optB88-vdW": [0.32, 0.84, 5.5, 6.8, 7.8], "RPBE": [0.29, 0.81, 5.8, 7.1, 8.0], "bonds_at_the_saddle": "C–H 1.63 Å", "log10_prefactor": 14.2}, {"step": "CCHC* → CHC* + C*", "times": "2", "rev-vdW-DF2": [-0.02, 1.13, 2.1, 4.2, 5.6], "r²SCAN+rVV10": [-0.18, 1.13, 2.2, 4.2, 5.6], "optB88-vdW": [0.04, 1.13, 2.2, 4.2, 5.6], "RPBE": [0.07, 1.18, 1.6, 3.7, 5.2], "bonds_at_the_saddle": "C–C 2.15 Å", "log10_prefactor": 14.1}, {"step": "CHC* → CH* + C*", "times": "2", "rev-vdW-DF2": [-0.45, 0.87, 3.6, 5.2, 6.3], "r²SCAN+rVV10": [-0.57, 0.85, 3.9, 5.4, 6.5], "optB88-vdW": [-0.45, 0.86, 3.7, 5.2, 6.3], "RPBE": [-0.42, 0.87, 3.6, 5.1, 6.3], "bonds_at_the_saddle": "C–C 2.29 Å", "log10_prefactor": 12.8}, {"step": "CH* → C* + H*", "times": "2", "rev-vdW-DF2": [0.28, 1.03, 3.5, 5.2, 6.4], "r²SCAN+rVV10": [0.17, 0.98, 3.9, 5.6, 6.8], "optB88-vdW": [0.35, 1.09, 2.8, 4.6, 5.9], "RPBE": [0.37, 1.1, 2.7, 4.5, 5.9], "bonds_at_the_saddle": "C–H 1.61 Å", "log10_prefactor": 14.2}, {"step": "C* + O* → CO*", "times": "6", "rev-vdW-DF2": [-0.96, 1.84, -6.1, -2.7, -0.3], "r²SCAN+rVV10": [-0.79, 2.03, -8.2, -4.4, -1.8], "optB88-vdW": [-1.0, 1.84, -6.1, -2.7, -0.3], "RPBE": [-1.24, 1.8, -5.7, -2.4, 0.0], "bonds_at_the_saddle": "C–O 1.86 Å", "log10_prefactor": 13.5}, {"step": "CO* + O* → CO2*", "times": "9", "values": "as above"}, {"step": "CO2* → CO2(g)", "times": "9", "values": "as above"}, {"step": "H* + O* → OH*", "times": "5", "rev-vdW-DF2": [0.29, 1.29, 0.6, 2.9, 4.5], "r²SCAN+rVV10": [0.29, 1.4, -0.6, 1.9, 3.7], "optB88-vdW": [0.25, 1.3, 0.4, 2.8, 4.4], "RPBE": [0.3, 1.27, 0.8, 3.1, 4.7], "bonds_at_the_saddle": "O–H 1.36 Å", "log10_prefactor": 14.2}, {"step": "2 OH* → H2O* + O*", "times": "5/2", "rev-vdW-DF2": [-0.26, 0.11, 12.1, 12.2, 12.2], "r²SCAN+rVV10": [-0.11, 0.26, 10.5, 10.9, 11.1], "optB88-vdW": [-0.26, 0.11, 12.1, 12.2, 12.2], "RPBE": [-0.53, 0.0, 13.0, 13.1, 13.1], "bonds_at_the_saddle": "O–H 1.32 Å, H–O 1.14 Å", "log10_prefactor": 13.2}, {"step": "H2O* → H2O(g)", "times": "5/2", "rev-vdW-DF2": [0.5, 0.5, 10.1, 10.8, 11.3], "r²SCAN+rVV10": [0.64, 0.64, 8.6, 9.6, 10.2], "optB88-vdW": [0.51, 0.51, 10.0, 10.7, 11.2], "RPBE": [0.08, 0.08, 13.0, 13.1, 13.1], "log10_prefactor": 15.2}]}]}, "competing_reactions": {"fastest_steps_of_each_reactant_and_ligand": {"Rh(acac)(cod)*": [{"step": "Rh(acac)(cod)* → Rh(cod)* + acac*", "values": "as above"}, {"step": "Rh(acac)(cod)* → Rh(CH3C(O)CHC(CH2)O)(cod)* + H*", "rev-vdW-DF2": [-0.3, 0.44, 9.5, 10.1, 10.5], "r²SCAN+rVV10": [-0.43, 0.38, 10.1, 10.6, 11.0], "optB88-vdW": [-0.22, 0.55, 8.4, 9.2, 9.8], "RPBE": [-0.17, 0.55, 8.3, 9.1, 9.7], "bonds_at_the_saddle": "C–H 1.40 Å", "log10_prefactor": 14.0}, {"step": "Rh(acac)(cod)* → Rh(cyclo[CH2CH2CHCHCH2CHCHCH])(acac)* + H*", "rev-vdW-DF2": [-0.28, 0.74, 6.5, 7.6, 8.4], "r²SCAN+rVV10": [-0.43, 0.71, 6.8, 7.8, 8.6], "optB88-vdW": [-0.13, 0.89, 4.9, 6.2, 7.2], "RPBE": [0.23, 1.06, 3.1, 4.8, 6.0], "bonds_at_the_saddle": "C–H 1.54 Å", "log10_prefactor": 14.1}, {"step": "Rh(acac)(cod)* → Rh(acac)(cod)(g)", "rev-vdW-DF2": [2.69, 2.69, -8.6, -3.6, -0.1], "r²SCAN+rVV10": [3.38, 3.38, -16.0, -9.6, -5.2], "optB88-vdW": [2.74, 2.74, -9.2, -4.1, -0.5], "RPBE": [-0.5, 0.0, 13.0, 13.1, 13.1], "log10_prefactor": 20.0}], "N2O*": [{"step": "N2O* → N2* + O*", "values": "as above"}, {"step": "N2O* → N2O(g)", "rev-vdW-DF2": [0.6, 0.6, 10.1, 11.2, 11.9], "r²SCAN+rVV10": [0.79, 0.79, 8.1, 9.5, 10.5], "optB88-vdW": [0.57, 0.57, 10.4, 11.4, 12.1], "RPBE": [-0.22, 0.0, 13.0, 13.1, 13.1], "log10_prefactor": 16.5}, {"step": "N2O* → NO* + N*", "rev-vdW-DF2": [-1.91, 0.2, 10.8, 11.1, 11.3], "r²SCAN+rVV10": [-2.05, 0.16, 11.2, 11.4, 11.6], "optB88-vdW": [-1.86, 0.19, 10.8, 11.1, 11.3], "RPBE": [-1.74, 0.37, 8.9, 9.6, 10.0], "bonds_at_the_saddle": "N–N 1.62 Å", "log10_prefactor": 12.8}], "acac*": [{"step": "acac* → CH3C(O)CHC(CH2)O* + H*", "values": "as above"}, {"step": "acac* + O* → CH3C(O)CHC(CH2)O* + OH*", "rev-vdW-DF2": [0.0, 1.11, 3.2, 5.0, 6.3], "r²SCAN+rVV10": [-0.12, 1.1, 3.3, 5.1, 6.4], "optB88-vdW": [0.01, 1.17, 2.5, 4.4, 5.8], "RPBE": [0.04, 1.17, 2.6, 4.5, 5.9], "bonds_at_the_saddle": "C–H 1.43 Å, H–O 1.35 Å", "log10_prefactor": 14.8}], "cod*": [{"step": "cod* → cyclo[CH2CH2CHCHCH2CHCHCH]* + H*", "rev-vdW-DF2": [-0.63, 0.23, 11.5, 11.7, 11.9], "r²SCAN+rVV10": [-0.7, 0.22, 11.5, 11.7, 11.9], "optB88-vdW": [-0.54, 0.31, 10.6, 11.0, 11.3], "RPBE": [-0.46, 0.35, 10.1, 10.6, 11.0], "bonds_at_the_saddle": "C–H 1.33 Å", "log10_prefactor": 13.7}, {"step": "cod* + O* → cyclo[CH2CH2CHCHCH2CHCHCH]* + OH*", "rev-vdW-DF2": [-0.34, 1.02, 3.6, 5.3, 6.5], "r²SCAN+rVV10": [-0.41, 1.09, 2.9, 4.7, 6.0], "optB88-vdW": [-0.29, 1.12, 2.6, 4.4, 5.8], "RPBE": [-0.16, 1.18, 1.9, 3.9, 5.3], "bonds_at_the_saddle": "C–H 1.42 Å, H–O 1.44 Å", "log10_prefactor": 14.3}, {"step": "cod* → cod(g)", "rev-vdW-DF2": [2.06, 2.06, -3.5, 0.4, 3.1], "r²SCAN+rVV10": [2.57, 2.57, -9.0, -4.1, -0.8], "optB88-vdW": [1.95, 1.95, -2.3, 1.3, 3.9], "RPBE": [-0.06, 0.0, 13.0, 13.1, 13.1], "log10_prefactor": 18.5}]}, "the_precursor_alone": {"about": "One dose and purge of the precursor on the clean face at 400 °C, in rev-vdW-DF2's simulation.", "gases_given_off_less_taken_up_per_nm2": {"H2(g)": 11, "CO(g)": 3.3, "Rh(acac)(cod)(g)": -1.7}, "left_on_each_nm2": {"CCHCHC*": 2.9, "CCHCHCHC*": 1.4}, "one_of_its_routes": "Rh(acac)(cod)(g) → Rh(s) + CCHCHCHC* + 3/2 CCHCHC* + 2 CO(g) + 13/2 H2(g)", "steps": [{"step": "Rh(acac)(cod)(g) → Rh(acac)(cod)*", "values": "as above"}, {"step": "Rh(acac)(cod)* → Rh(cod)* + acac*", "values": "as above"}, {"step": "Rh(cod)* → Rh(cyclo[CH2CH2CHCHCH2CHCHCH])* + H*", "values": "as above"}, {"step": "Rh(cyclo[CH2CH2CHCHCH2CHCHCH])* → Rh* + cyclo[CH2CH2CHCHCH2CHCHCH]*", "values": "as above"}, {"step": "cyclo[CH2CH2CHCHCH2CHCHCH]* → cyclo[CH2CHCHCHCH2CHCHCH]* + H*", "values": "as above"}, {"step": "cyclo[CH2CHCHCHCH2CHCHCH]* → cyclo[CCHCH2CHCHCHCH2CH]* + H*", "values": "as above"}, {"step": "cyclo[CCHCH2CHCHCHCH2CH]* → cyclo[CCCH2CHCHCHCH2CH]* + H*", "values": "as above"}, {"step": "cyclo[CCCH2CHCHCHCH2CH]* → cyclo[CCCH2CHCHCCH2CH]* + H*", "values": "as above"}, {"step": "cyclo[CCCH2CHCHCCH2CH]* → cyclo[CCCH2CHCHCCHCH]* + H*", "values": "as above"}, {"step": "cyclo[CCCH2CHCHCCHCH]* → cyclo[CCCHCHCCHCHCH]* + H*", "values": "as above"}, {"step": "cyclo[CCCHCHCCHCHCH]* → CCHCHCHCCHCHC*", "values": "as above"}, {"step": "acac* → CH3C(O)CHC(CH2)O* + H*", "values": "as above"}, {"step": "CH3C(O)CHC(CH2)O* → CH2C(O)CHC(CH2)O* + H*", "values": "as above"}, {"step": "CH2C(O)CHC(CH2)O* → CH2C(O)CHC(CH)O* + H*", "values": "as above"}, {"step": "CH2C(O)CHC(CH)O* → CH2C(O)CHCO* + CH*", "values": "as above"}, {"step": "CCHCHCHCCHCHC* → CCHCHCHC* + CHCHC*", "values": "as above"}, {"step": "CH2C(O)CHCO* → CH2C(CH)O* + CO*", "values": "as above"}, {"step": "CH2C(CH)O* → CH2C(C)O* + H*", "values": "as above"}, {"step": "CH2C(C)O* → CH2CO* + C*", "values": "as above"}, {"step": "CH2CO* → CHCO* + H*", "values": "as above"}, {"step": "CHCO* → CO* + CH*", "values": "as above"}, {"step": "CO* → CO(g)", "times": "2", "rev-vdW-DF2": [2.1, 2.1, -5.7, -1.9, 0.7], "r²SCAN+rVV10": [2.3, 2.3, -7.8, -3.7, -0.8], "optB88-vdW": [2.0, 2.0, -4.6, -1.0, 1.5], "RPBE": [1.58, 1.58, -0.2, 2.7, 4.6], "log10_prefactor": 16.6}, {"step": "2 CH* → C2H2*", "times": "1/2", "rev-vdW-DF2": [0.46, 1.14, 0.6, 2.8, 4.3], "r²SCAN+rVV10": [0.57, 1.21, -0.1, 2.1, 3.7], "optB88-vdW": [0.4, 1.13, 0.7, 2.9, 4.4], "RPBE": [0.4, 1.13, 0.8, 2.9, 4.4], "bonds_at_the_saddle": "C–C 2.31 Å", "log10_prefactor": 12.8}, {"step": "C2H2* → CHC* + H*", "times": "1/2", "rev-vdW-DF2": [0.27, 0.97, 4.6, 6.2, 7.3], "r²SCAN+rVV10": [0.17, 0.93, 5.1, 6.6, 7.7], "optB88-vdW": [0.4, 1.09, 3.3, 5.1, 6.4], "RPBE": [0.39, 1.09, 3.3, 5.1, 6.4], "bonds_at_the_saddle": "C–H 1.61 Å", "log10_prefactor": 14.7}, {"step": "CHC* + CH* → CHCHC*", "times": "1/2", "rev-vdW-DF2": [0.07, 1.21, 0.1, 2.3, 3.9], "r²SCAN+rVV10": [0.16, 1.35, -1.4, 1.2, 2.9], "optB88-vdW": [0.0, 1.17, 0.5, 2.7, 4.2], "RPBE": [0.01, 1.19, 0.3, 2.5, 4.1], "bonds_at_the_saddle": "C–C 2.00 Å", "log10_prefactor": 13.0}, {"step": "CHCHC* + CH* → CHCHCHC*", "times": "1/2", "values": "as above"}, {"step": "CHCHCHC* → CCHCHC* + H*", "times": "1/2", "values": "as above"}, {"step": "CHCHC* + C* → CCHCHC*", "values": "as above"}, {"step": "2 H* → H2*, with no saddle by assumption", "times": "13/2", "values": "as above"}, {"step": "H2* → H2(g)", "times": "13/2", "values": "as above"}, {"step": "Rh* → Rh(s)", "values": "as above"}]}, "by_thermodynamics": {"about": "Each reactant's most favourable overall reaction by itself or with the film, whatever its rate, among the calculated solids and this network's gases, by rev-vdW-DF2's free energy at 300 °C.", "Rh(acac)(cod)": {"reaction": "Rh(acac)(cod)(g) → Rh(s) + 29/4 C(s) + CO2(g) + 19/4 CH4(g)", "electronic energy, and free energy at 200, 300 and 400 °C with each gas at 1 bar, in eV": {"rev-vdW-DF2": [-4.42, -7.87, -8.51, -9.13], "r²SCAN+rVV10": [-4.42, -7.87, -8.51, -9.14], "optB88-vdW": [-4.48, -7.93, -8.57, -9.19], "RPBE": [-4.36, -7.81, -8.45, -9.07]}, "agreement": "The functionals agree on the sign at 300 °C, where they differ by up to 0.12 eV, or 1% of its mean size."}, "N2O": {"reaction": "1/2 Rh(s) + N2O(g) → 1/2 RhO2(s) + N2(g)", "electronic energy, and free energy at 200, 300 and 400 °C with each gas at 1 bar, in eV": {"rev-vdW-DF2": [-1.69, -1.63, -1.61, -1.59], "r²SCAN+rVV10": [-1.93, -1.86, -1.84, -1.83], "optB88-vdW": [-1.89, -1.82, -1.8, -1.79], "RPBE": [-1.31, -1.25, -1.23, -1.21]}, "agreement": "The functionals agree on the sign at 300 °C, where they differ by up to 0.61 eV, or 38% of its mean size."}}, "decomposition_in_the_gas": {"method": "Single points in Gaussian bases in our DFT code, on PBE0-D3(BJ) structures, for the single steps that a search with the learned potential OrbMol-v2 found likeliest. Saddles have transition-state theory's rates, and bonds that break without one a ceiling, from rejoining at every collision. The rates are for 10 Pa of the vapour in 100 Pa of N2, and are forward ones alone, so less is lost where the products rejoin. Surfaces, chains and routes of several steps aren't counted, and can be far faster. Against 5 measured rates of silanes' and aluminium alkyls' eliminations at high pressure, the rates were off by a mean factor of 18.1 in ωB97M-V, 19.8 in PBE0-D3(BJ) and 86.0 in r²SCAN-D4. As free-energy barriers, in ωB97M-V, 8 differences between them of over 0.2 eV (0.68 on average) were 29% off, and 100% had the right sign. So ωB97M-V missed our pass mark (tenfold, with differences under 50% off and 85% right in sign). No transition metal's rate was checked, nor the slowing at low pressure. These rates aren't in the simulation.", "Rh(acac)(cod)": {"fastest_at_400_°C": "Rh(acac)(cod) → Rh(CH3)(cod) + CH3C(O)CHCO", "doubts": ["A cyclic diene can pass its hydrogens to the metal and on to another ligand, or lose them as H2, in several steps, which the total lacks."], "log10 of a ceiling on the calculated channels' forward rate per second at 200, 300 and 400 °C": {"ωB97M-V": [-12.1, -6.2, -2.0], "PBE0-D3(BJ)": [-12.2, -6.2, -2.1], "r²SCAN-D4": [-12.0, -6.1, -1.9], "ωB97M(2)": [-13.1, -7.0, -2.7], "CCSD(T)": [-12.6, -6.6, -2.4]}}, "N2O": {"fastest_at_400_°C": "N2O → N2 + O", "doubts": ["Some of these results are doubtful; see the notes after them."], "log10 of a ceiling on the calculated channels' forward rate per second at 200, 300 and 400 °C": {"ωB97M-V": [-8.2, -5.2, -3.2], "PBE0-D3(BJ)": [-12.3, -8.5, -5.9], "r²SCAN-D4": [-14.2, -10.2, -7.3], "ωB97M(2)": [-8.5, -5.5, -3.4], "CCSD(T)": [-7.4, -4.6, -2.6]}, "notes_on_the_results": {"doubts": ["The fastest channel, N2O → N2 + O, needs a change of spin, so its real rate may be lower by many powers of ten."]}}}}, "simulated_growth": {"about": "Simulated every 25 °C. Growth is the metal's atoms a nm² in the last cycle, and counts from 0.15. It's unlimited, as in chemical vapour deposition, if it's over 30 or if a dose of the precursor by itself still deposits over a quarter as much after 200 to 1,900 s of it, on the shared steps, which lack any traps or routes that this cycle's add. That deposit may then still be changing, by tenfold or more. What one reactant deposits otherwise is named at about that share, and etching is a net loss of the metal. Such rates assume an endless supply of gas. Self-limited growth needn't be saturated, since the cycle may clear the residues that stop a reactant by itself. A window is where growth is self-limited, the metal's share of the deposit is within 9 at.% of the film's, the precursor doesn't go on depositing with its residues, and no foreign solid is named. One is named only if it's favoured at the end of every dose (in unlimited growth, of the precursor's), among the elements and the incomplete set of compounds, nearly all binary, that were calculated. The face also has to hold over one atom a nm² of each of its foreign elements, even if only in whole ligands, so a solid may be favoured within a window too. Of several, the one that gains most for each of its atoms is named, though another may be more stable. Where the cycles swing, and no solid passes that test in all of them, one that passes it in over half of them is named. Wherever growth passed those tests as self-limited, up to five cycles were also run with the precursor's dose 100 times as long, and likewise with that of any co-reactant with Al or Zn. The precursor's part of a deposit is its metal, and that co-reactant's is all the rest. Unless that part was then under 4.5 atoms a nm², or under 7.5 times the usual growth, whole runs followed with the dose 10 and 100 times as long, and one that swings gives its mean. A rise from one length to the next is steep if each usual dose's length adds over 0.15 atoms a nm², and over a quarter of the usual growth. Growth doesn't count as self-limited where that part passes 45 atoms a nm² (80 for the precursor on a metal, with a co-reactant of Si or B, or with one of Al or Zn where the precursor alone deposits under 0.15) with or after a steep rise, even if it then levels off. Where the hundredfold dose gave under 45, but over 13.5 and over 22.5 times the usual growth, a dose 1,000 times as long was run too, which counts only if its own rise is steep. All those runs start from the clean face, which a longer dose can poison sooner, so a rise can be missed. The amounts are given up to 400 °C, and not for the further runs. All four functionals put every checked deposition from a halide, a carbonyl or RuO4 too far uphill, by about half of its enthalpy's mean size, so a lack of growth, or etching, may be false even where they agree.", "doubt": "The precursor's carbon has no sink in the model's main runs, so any that stays shuts the face, and limits the growth by assumption. A lack of deposition by the precursor alone, or a window's upper end, is therefore no sign that it's stable. In the other limit, if its carbon can also become graphite with no barrier, which may be too easy, the precursor alone first goes on depositing at 375 °C in rev-vdW-DF2. Only bare C atoms and chains become graphite, so any other fragments can jam the face, and delay that by over 100 K. At 175 °C in rev-vdW-DF2; 225 °C in r²SCAN+rVV10 the cycles don't settle, but swing, and their mean is given. Such swings need the model's uniform layer, and may not be real. Whether rev-vdW-DF2 has a window rests on which adsorbates are assumed to crowd each other.", "rev-vdW-DF2": {"outcomes": {"50 to 200 °C": "no growth of Rh, with solid C favoured", "225 to 250 °C": "self-limited growth, with solid C favoured", "275 to 650 °C": "self-limited growth"}, "°C": [100, 150, 200, 250, 300, 350, 400], "Rh in a cycle": [0, 0, 0.11, 0.87, 1.7, 1.7, 1.9], "Rh from the precursor alone, with no sink for its carbon": [0, 0, 0, 0, 0, 0, 0], "Rh from the precursor alone, if its residues can form solids, and its carbon graphite, with no barrier": [0, 0, 0, 0, 0, 0, 2.6], "still_changing_in_the_last_cycle": "225 to 250 °C", "where_the_layer_swings_from_cycle_to_cycle_so_that_the_last_ones'_mean_is_given": "175 °C", "C left in broken ligands by its first dose": [12, 18, 19, 18, 18, 18, 18], "at_200_°C_where_the_cycles_give_no_growth": {"left_on_each_nm2": {"O*": 5.4, "CCHCHC*": 3.5, "NO*": 1.1, "N*": 0.97}, "most_limiting_step": "CCHCHC* + O* → CCHCHCO*, in the dose and purge of N2O. Its barrier on the bare face is 1.73 eV. Made ten times faster both ways, it raises the growth a few cycles later from 0.11 to 0.34, the most of 45 tried that pile up no residue. Over the last 20 of 200 more cycles the mean growth is 0.16 with that haste, and 0.089 without."}}, "r²SCAN+rVV10": {"outcomes": {"50 to 250 °C": "no growth of Rh, with solid C favoured", "275 to 300 °C": "self-limited growth, with solid C favoured", "325 to 650 °C": "self-limited growth"}, "°C": [100, 150, 200, 250, 300, 350, 400], "Rh in a cycle": [0, 0, 0, 0.12, 1.4, 1.7, 1.7], "Rh from the precursor alone, with no sink for its carbon": [0, 0, 0, 0, 0, 0, 0], "Rh from the precursor alone, if its residues can form solids, and its carbon graphite, with no barrier": [0.0059, 0, 0, 0, 0, 0, 2.4], "where_the_layer_swings_from_cycle_to_cycle_so_that_the_last_ones'_mean_is_given": "225 °C", "C left in broken ligands by its first dose": [17, 18, 18, 18, 18, 18, 18], "at_250_°C_where_the_cycles_give_no_growth": {"left_on_each_nm2": {"O*": 6.7, "CCHCHC*": 3.6, "N*": 0.85, "CCHC*": 0.35}, "most_limiting_step": "CCHCHC* + O* → CCHCHCO*, in the dose and purge of N2O. Its barrier on the bare face is 1.94 eV. Made ten times faster both ways, it raises the growth a few cycles later from 0.12 to 0.42, the most of 48 tried that pile up no residue. Over the last 20 of 200 more cycles the mean growth is 0.37 with that haste, and 0.12 without."}}, "optB88-vdW": {"outcomes": {"50 to 150 °C": "no growth of Rh, with solid C favoured", "175 to 225 °C": "self-limited growth, with solid C favoured", "250 to 650 °C": "self-limited growth"}, "°C": [100, 150, 200, 250, 300, 350, 400], "Rh in a cycle": [0, 0, 0.71, 1.9, 1.9, 1.9, 2.0], "Rh from the precursor alone, with no sink for its carbon": [0.018, 0, 0, 0, 0, 0, 0], "Rh from the precursor alone, if its residues can form solids, and its carbon graphite, with no barrier": [0.021, 0, 0, 0, 0, 0, 0], "C left in broken ligands by its first dose": [14, 17, 22, 21, 20, 20, 19], "at_150_°C_where_the_cycles_give_no_growth": {"left_on_each_nm2": {"O*": 8.6, "RhO(cod)*": 1.4, "CCHC*": 1.1, "CCHCHCHCCHCHC*": 0.74}, "most_limiting_step": "The face is still slowly filling with O, of which the doses remove less than they bring."}}, "RPBE": {"outcomes": {"50 to 650 °C": "no growth of Rh"}, "°C": [100, 150, 200, 250, 300, 350, 400], "Rh in a cycle": [0, 0, 0, 0, 0, 0, 0], "Rh from the precursor alone, with no sink for its carbon": [0, 0, 0, 0, 0, 0, 0], "Rh from the precursor alone, if its residues can form solids, and its carbon graphite, with no barrier": [0, 0, 0, 0, 0, 0, 0], "C left in broken ligands by its first dose": [0, 0, 0, 0, 0, 0, 0], "at_400_°C_where_the_cycles_give_no_growth": {"left_on_each_nm2": {"O*": 6.8}}}, "rev-vdW-DF2, if every adsorbate crowds every other": {"50 to 250 °C": "no growth of Rh, with solid C favoured", "275 to 325 °C": "self-limited growth, with solid C favoured", "350 to 400 °C": "no growth of Rh, with solid RhO2 favoured", "425 °C": "no growth of Rh", "450 to 650 °C": "self-limited growth"}}, "one_simulated_cycle": {"about": "Cycle 6 of rev-vdW-DF2's simulation at 350 °C, on each nm². Only the largest amounts are given.", "doses": [{"dose": "Rh(acac)(cod)", "gases_given_off_less_taken_up": {"H2(g)": 10, "CO2(g)": 3.5, "CO(g)": 2.0, "Rh(acac)(cod)(g)": -1.7, "H2O(g)": 1.5, "HCN(g)": 0.3}, "left_after_its_purge": {"CCHCHC*": 2.8, "O*": 1.3, "CCHCHCHC*": 1.1, "C*": 0.35}}, {"dose": "N2O", "gases_given_off_less_taken_up": {"N2O(g)": -44, "N2(g)": 44, "CO2(g)": 16, "H2O(g)": 4.0, "NO(g)": 0.53, "H2(g)": 0.29, "HCN(g)": 0.13}, "left_after_its_purge": {"O*": 8.3, "CN*": 0.3}}]}, "simulated_window_up_to_400_°C": {"rev-vdW-DF2": "275 to 400 °C", "r²SCAN+rVV10": "325 to 400 °C", "optB88-vdW": "250 to 400 °C", "RPBE": "none", "agreement": "The functionals disagree on whether there is one.", "rev-vdW-DF2, if every adsorbate crowds every other": "none", "rev-vdW-DF2, if the steps whose tops weren't found have no barrier": "275 to 400 °C", "what the precursor's own deposition leaves of each window if its carbon can also become graphite with no barrier": {"rev-vdW-DF2": "275 to 350 °C", "r²SCAN+rVV10": "325 to 375 °C", "optB88-vdW": "250 to 400 °C"}, "caveat": "Within rev-vdW-DF2's window, a long dose of the precursor by itself favours solid C. It might go on decomposing on that solid, which the model can't show, so a real window may end far lower.", "solids_within_a_cycle": "At 350 °C rev-vdW-DF2 favours solid C after Rh(acac)(cod), by 0.74 eV an atom; and RhO2 after N2O, by 0.07 eV an atom. The model keeps such atoms on top, for another dose to remove, so a real film may be less pure, or that solid.", "self-limited growth, without the window's other conditions": {"rev-vdW-DF2": "225 to 400 °C", "r²SCAN+rVV10": "275 to 400 °C", "optB88-vdW": "175 to 400 °C", "RPBE": "none"}}}